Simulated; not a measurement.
{"formula": "RbGaTe2", "space_group": "I4/mcm", "property": "band gap", "method": {"name": "HSE06, without phonons or spin–orbit coupling, but for the values that name the coupling", "program": "dft", "known_error": "In our tests on 150 semiconductors to which it gave 1 to 4 eV, HSE06 missed the measured gap by 0.3 eV on average, and was up to about 1 eV too narrow in ionic ones."}, "notes": ["HSE06's band edges were sought on its k-mesh, at points where the ground state's bands lie at or near their edges, and where its own levels pointed to a narrower gap. So a place that symmetry doesn't fix is usually taken from those bands, and is only rough.", "The change that spin–orbit coupling makes to the gap is from HSE06 made self-consistent with it.", "In our tests on 16 gaps under 4 eV, HSE06 with the coupling was 0.2 eV narrower than measured on average, and it can be 1 eV narrower in an ionic crystal.", "Coordinates of k are in the reciprocal axes of the conventional cell."], "values": {"band_gap_eV": 1.54, "gap_type": "indirect", "valence_top_at": "near k = (0.17, 0.17, 0)", "conduction_bottom_at": "zone-boundary point k = (1, 0, 0)", "least_direct_gap_eV": 1.88, "least_direct_gap_at": "zone-boundary point k = (1, 0, 0)", "band_gap_with_spin_orbit_eV": 1.27, "least_direct_gap_with_spin_orbit_eV": 1.87}, "structure": {"cell": {"a": 8.746, "c": 7.018}, "sites": [["Rb", "4a", 0, 0, 0.25], ["Ga", "4b", 0, 0.5, 0.25], ["Te", "8h", 0.161, 0.661, 0]], "relaxed_in": "r²SCAN+rVV10", "starting_structure": "a calculated one, made by putting other elements into a structure from the Materials Project or the Crystallography Open Database and relaxing it with the learned potential PET-OMat"}, "ground_state": {"method": "r²SCAN+rVV10", "program": "dft", "energy_above_hull_meV_per_atom": 0, "band_gap_eV": 1.1, "band_gap_with_spin_orbit_eV": 0.85, "magnetic_order": "none"}, "run_times": {"this_property": ["HSE06 single point with band energies, 2 runs (8 atoms): 9 s (3×3×3 k-mesh, bands at 2 k-points) and 11 s (4×4×4 k-mesh, bands at 1 k-point) on 16 vCPUs (AMD EPYC).", "HSE06+SOC single point with band energies (8 atoms, 3×3×3 k-mesh, bands at 2 k-points): 37 s on 16 vCPUs (AMD EPYC).", "Together these used 15 vCPU-minutes."]}}